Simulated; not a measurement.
{"formula": "Y2BiS", "space_group": "R-3m", "property": "orbital make-up of the electronic states", "method": {"name": "r²SCAN+rVV10, with Löwdin's projections of the states", "program": "our DFT code", "known_error": "In our tests on 61 crystals, our DFT code and VASP agreed within 0.05 eV on a centre and 1 point on a share nine times in ten, but another choice of orbitals often changes a share by 10 to 60% of itself, and typically moves a centre by 0.1 eV, or by 0.3 for an early metal's d and 0.7 for a metal's p."}, "notes": ["Our DFT code projects the states on free atoms' orbitals, made orthogonal by Löwdin's method, and our own script averages over energy, so counts and shares are approximate.", "A shell's centre is the mean energy of the middle 80% of its filled states, over all its element's atoms, and its marks are the means around their 10% and 90% points. Its count includes its share of the bonds, so a formally empty shell has one too.", "Energies are from the Fermi level, and states are counted down to −17 eV. A shell may have gaps between its marks, so its centre is a mean and needn't be a level. Weight in a distant band can pull a mark far out, and the centre too.", "Densities of states are of both spins, and are converged to about 5%, except beside narrow peaks and in dips. Those at the Fermi level are averaged over about 0.1 eV, so beside a steep edge they take in its tail.", "The rest of the states lies in shells that aren't named, such as most elements' outer s, or in no orbital, as between the atoms. Most metals' empty p shells aren't projected on, so their neighbours' counts and shares take in part of that weight.", "The d shell of Y is wide enough to take in part of the neighbours' states, so its weight in the filled states and at the Fermi level can be too high.", "These states are calculated without spin–orbit coupling, which would split Bi 6p."], "values": {"filled_shells": {"Y 4d": {"electrons_per_atom": 2.1, "centre_eV": null, "lower_mark_eV": null, "upper_mark_eV": -0.4}, "Bi 6s": {"electrons_per_atom": 1.6, "centre_eV": -11.19, "lower_mark_eV": -11.6, "upper_mark_eV": -10.5}, "Bi 6p": {"electrons_per_atom": 3.8, "centre_eV": -2.6, "lower_mark_eV": -4.0, "upper_mark_eV": -1.2}, "S 3p": {"electrons_per_atom": 4.7, "centre_eV": -5.32, "lower_mark_eV": -6.0, "upper_mark_eV": -4.3}}, "states_at_the_fermi_level_per_eV_per_atom": 0.42, "mean_states_per_eV_per_atom_in_ranges_from_the_fermi_level": {"−1.5 to 0 eV": 0.31, "−0.3 to 0 eV": 0.4, "0 to 0.3 eV": 0.4, "0 to 1.5 eV": 0.48}, "shares_at_the_fermi_level_percent": {"Y 4d": 78, "Bi 6p": 10, "S 3p": 4, "the rest": 9}, "states_at_the_fermi_level_per_eV_per_atom_of_its_element": {"Y 4d": 0.65, "Bi 6s": 0.007, "Bi 6p": 0.16, "S 3p": 0.059}}, "structure": {"cell": {"a": 4.153, "c": 20.651}, "sites": [["Y", "6c", 0, 0, 0.2397], ["Bi", "3a", 0, 0, 0], ["S", "3b", 0, 0, 0.5]], "relaxed_in": "r²SCAN+rVV10", "starting_structure": "a calculated one from the Alexandria database"}, "ground_state": {"method": "r²SCAN+rVV10", "program": "our DFT code", "energy_above_hull_meV_per_atom": 80, "magnetic_order": "none"}, "notes_on_the_results": {"notes": ["Part of Y 4d lies far down, among the s bands, which pull its lower mark down to −9.6 eV, and can pull its centre too, which comes out at −3.24 eV, so neither is given as a value.", "Within 1.5 eV of the Fermi level the density of states, per eV and atom and averaged over about 0.1 eV, is highest (0.77) at the upper end of that range. Within 1.5 eV of the Fermi level it is lowest (0.21) at −0.75 eV."]}, "run_times": {"this_property": ["Our DFT code, r²SCAN+rVV10 single point with density of states (4 atoms, 10×10×10 k-mesh, 19×19×19 k-mesh for the density of states): 16 s on 16 vCPUs (AMD EPYC)."]}}